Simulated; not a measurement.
{"formula": "MgAu8In2", "space_group": "Immm", "property": "electric field gradients and quadrupole couplings", "method": {"name": "r²SCAN", "program": "dft", "known_error": "These runs use's own PAW data, which differ from the ground state's."}, "notes": ["The gradients are for atoms at rest. Vzz is the tensor's principal value of largest size. A coupling is the size of eQVzz/h, for the isotope's tabulated quadrupole moment Q (Stone, IAEA, INDC(NDS)-0833, 2021). A site's number counts its element's sites in the structure's order.", "Spin–orbit coupling is left out, which can move the gradients at and beside Au and In. In our tests it moved some heavy elements' by next to nothing, and Bi's in Bi₂Se₃ by over half."], "caution": "Some of these results are doubtful; see the notes after them.", "values": {"sites": {"Mg": {"Vzz_1e21_V_per_m2": 0.35, "asymmetry": 0.32, "isotope": "25Mg", "quadrupole_coupling_size_MHz": 1.69, "highest_NQR_line_MHz": 0.497}, "Au1": {"Vzz_1e21_V_per_m2": -7.56, "asymmetry": 0.73, "Vzz_axis": "along c", "isotope": "197Au", "quadrupole_coupling_size_MHz": 99.9, "highest_NQR_line_MHz": 54.3}, "Au2": {"Vzz_1e21_V_per_m2": -11.6, "asymmetry": 0.9, "Vzz_axis": "along b", "isotope": "197Au", "quadrupole_coupling_size_MHz": 154, "highest_NQR_line_MHz": 86.8}, "Au3": {"Vzz_1e21_V_per_m2": 8.54, "asymmetry": 0.38, "Vzz_axis": "at 73° to its shortest bond (to Au)", "isotope": "197Au", "quadrupole_coupling_size_MHz": 113, "highest_NQR_line_MHz": 57.9}, "In": {"Vzz_1e21_V_per_m2": -7.06, "asymmetry": 0.15, "isotope": "115In", "quadrupole_coupling_size_MHz": 132, "highest_NQR_line_MHz": 21.9}}}, "structure": {"cell": {"a": 3.983, "b": 8.535, "c": 12.232}, "sites": [["Mg", "2a", 0, 0, 0], ["Au", "4h", 0, 0.2619, 0.5], ["Au", "4j", 0.5, 0, 0.172], ["Au", "8l", 0, 0.2533, 0.1634], ["In", "4i", 0, 0, 0.3576]], "relaxed_in": "r²SCAN", "starting_structure": "a calculated one from the Alexandria database"}, "ground_state": {"method": "r²SCAN", "program": "dft", "energy_above_hull_meV_per_atom": 13, "magnetic_order": "none"}, "notes_on_the_results": {"notes": ["By Löwdin's projections in the DFT code, Au1's d orbitals hold 9.72 electrons, and dxy + dx²−y² − (dxz + dyz)/2 − dz² is +0.03, with z along the axis of Vzz; Au2's d orbitals hold 9.76 electrons, and dxy + dx²−y² − (dxz + dyz)/2 − dz² is −0.01, with z along the axis of Vzz; Au3's d orbitals hold 9.73 electrons, and dxy + dx²−y² − (dxz + dyz)/2 − dz² is 0.00, with z along the axis of Vzz. These counts move charge from anions to cations, so they compare only between sites with like neighbours, and to about 0.03 electron. A positive imbalance makes Vzz more positive, but uneven p orbitals, which aren't counted, often outweigh it.", "The gradient at Au1, Au2 and Au3 is less sure than the known error says. Those of linear gold(I) were 11 to 38% too small, and those of square-planar gold(III) up to 1.9 mm/s off, most of all where the measured one is near zero.", "At Mg and In, a coarser mesh of k-points may change the gradient by up to a quarter, or by 0.04 × 10²¹ V/m² where it is small.", "Where the asymmetry is near 1, Vzz's sign and axis say little."]}, "run_times": {"this_property": ["r²SCAN single point with electric field gradients (11 atoms, 1,080 k-points): 96 s on 4 vCPUs (Intel Xeon).", "r²SCAN single point with electric field gradients on a coarser k-mesh as a check (11 atoms, 432 k-points): 43 s on 4 vCPUs (Intel Xeon).", "r²SCAN single point (11 atoms, 432 k-points): 49 s on 4 vCPUs (AMD EPYC).", "Together these used 13 vCPU-minutes."]}}